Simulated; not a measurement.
{"formula": "Sm3AuO6", "space_group": "P-1", "property": "Seebeck coefficient against doping and temperature", "of": {"carriers": "electrons"}, "method": {"name": "Boltzmann equation at a constant relaxation time, on r²SCAN's bands with spin–orbit coupling", "program": "VASP 6.6.1 and BoltzTraP2 26.3.1", "known_error": "In our only tests with gaps over 1 eV in r²SCAN, on three oxides and TiCoSb, whose gaps reach 2.2 eV, it fell short of all 14 measured coefficients, typically by a third."}, "notes": ["The bands are VASP's, with its own PAW files, since our DFT code can't give spin–orbit coupling with the PAW files that we made to hold 4f in the core. So their gap without the coupling can differ from the ground state's.", "BoltzTraP2 interpolated the bands from 334 k-points that symmetry leaves distinct, and misses further points near the edges by about 1 meV.", "Each mass is that of one parabolic band with as many electrons and the same conductivity or Seebeck coefficient.", "While one sign of carrier conducts, the coefficient depends on how the relaxation time changes with energy, and not on its length. The second set of values has scattering in proportion to the density of states, which in doped crystals missed measurements by more, nearly always falling short, and sometimes had the wrong sign.", "The highest power factor is sought among the dopings of 10¹⁷ to 10²¹ per cm³ that give the coefficient the carriers' own sign, and leave the Fermi level within 0.5 eV of the gap.", "Doping only moves the Fermi level in the static crystal's bands, which is crude at 10²¹ per cm³. Phonon drag and polarons are left out, and whether the crystal can be so doped or so heated isn't calculated.", "The remaining notes are on the crystal's structure and ground state.", "Sm is calculated as trivalent, with its 4f electrons held in the core, so their moment and levels are left out. Its PAW file is pslibrary's, regenerated with an added f projector that was set by agreement with VASP.", "Sm's empty 4f level may really lie below the conduction band, and narrow the gap.", "The gap in r²SCAN is usually too narrow, unless a real 4f level lies inside it.", "The ground state's values with spin–orbit coupling are our DFT code's without it, plus the changes that VASP finds in r²SCAN, since our DFT code can't add it with our PAW files that hold 4f electrons in the core."], "caution": "Some of these results are doubtful; see the notes after them.", "structure": {"cell": {"a": 3.727, "b": 5.629, "c": 7.073, "alpha": 90.74, "beta": 103.02, "gamma": 91.11}, "sites": [["Sm", "1a", 0, 0, 0], ["Sm", "2i", 0.3896, 0.471, 0.7335], ["Au", "1b", 0, 0, 0.5], ["O", "2i", 0.1293, 0.7923, 0.2954], ["O", "2i", 0.1555, 0.3003, 0.3835], ["O", "2i", 0.4834, 0.7443, 0.9792]], "relaxed_in": "r²SCAN", "starting_structure": "a measured one from the Crystallography Open Database"}, "values": {"net_doping_per_cm3": [1e+18, 1e+19, 1e+20, 1e+21], "seebeck_coefficient_microvolt_per_K": {"300 K": [-631, -433, -238, -65], "600 K": [-699, -500, -303, -111], "900 K": [-733, -535, -336, -140]}, "seebeck_coefficient_with_scattering_by_density_of_states_microvolt_per_K": {"300 K": [-594, -398, -211, -58], "600 K": [-678, -480, -284, -97], "900 K": [-713, -514, -316, -119]}, "seebeck_coefficient_by_axis_microvolt_per_K": {"best conducting": {"300 K": [-632, -434, -239, -65], "600 K": [-699, -501, -303, -111], "900 K": [-733, -535, -336, -140]}, "second": {"300 K": [-635, -437, -242, -67], "600 K": [-702, -503, -306, -113], "900 K": [-734, -536, -337, -139]}, "third": {"300 K": [-566, -367, -169, -11], "600 K": [-630, -432, -235, -74], "900 K": [-703, -505, -310, -168]}}, "conductivity_over_relaxation_time_1e18_per_ohm_m_s": {"300 K": [0.014, 0.14, 1.4, 13], "600 K": [0.013, 0.13, 1.3, 12], "900 K": [0.012, 0.12, 1.2, 11]}, "conductivity_over_relaxation_time_by_axis_1e18_per_ohm_m_s": {"best conducting": {"300 K": [0.031, 0.31, 3.0, 28], "600 K": [0.028, 0.28, 2.8, 26], "900 K": [0.026, 0.26, 2.6, 24]}, "second": {"300 K": [0.01, 0.1, 1.0, 9.8], "600 K": [0.0099, 0.099, 0.98, 9.3], "900 K": [0.0092, 0.092, 0.91, 8.5]}, "third": {"300 K": [0.001, 0.01, 0.087, 0.27], "600 K": [0.00054, 0.0054, 0.049, 0.25], "900 K": [0.00038, 0.0038, 0.037, 0.26]}}, "fermi_level_above_the_conduction_band_bottom_eV": {"300 K": [-0.13, -0.07, 0.0, 0.12], "600 K": [-0.31, -0.19, -0.06, 0.11], "900 K": [-0.5, -0.32, -0.14, 0.08]}, "conductivity_mass_in_electron_masses": {"300 K": [2.0, 2.0, 2.0, 2.2], "600 K": [2.2, 2.2, 2.2, 2.4], "900 K": [2.4, 2.4, 2.4, 2.6]}, "seebeck_mass_in_electron_masses": {"300 K": [2.9, 2.9, 2.9, 2.2], "600 K": [2.5, 2.5, 2.4, 2.1], "900 K": [2.1, 2.1, 2.1, 1.8]}, "highest_power_factor_over_relaxation_time_1e10_W_per_m_K2_s": {"300 K": 9.2, "600 K": 17, "900 K": 23}, "doping_at_that_power_factor_per_cm3": {"300 K": 3e+20, "600 K": 5e+20, "900 K": 6e+20}, "seebeck_coefficient_at_that_power_factor_microvolt_per_K": {"300 K": -161, "600 K": -173, "900 K": -179}, "gap_of_these_bands_eV": 2.19}, "ground_state": {"method": "r²SCAN", "program": "our DFT code", "energy_above_hull_meV_per_atom": 0, "magnetic_order_without_4f_moments": "none"}, "notes_on_the_results": {"notes": ["The bands have a gap of 2.19 eV, against a gap of 2.23 eV without spin–orbit coupling. The 4f electrons of Sm are held in the core. That leaves out their moments, which would scatter the carriers, and their levels, which may lie in the gap and trap them.", "Within 0.3 eV of their bottom, the conduction bands have minima at the zone-boundary point k = (0, 0.5, 0) (one valley). Here k is in the reciprocal axes of the conventional cell. Valleys with a barrier of under 15 meV between them count as one.", "The values without an axis are for grains of all orientations side by side. In so low a symmetry the axes are the conductivity's principal ones, which are found anew at each doping and temperature. It can conduct under 5% as well along the third as it does at best, so the coefficient there is of little use."]}, "run_times": {"this_property": ["VASP, r²SCAN single point (10 atoms, 32 k-points, light settings): 51 s on 4 vCPUs (AMD EPYC).", "VASP, r²SCAN single point (10 atoms, 144 k-points): 1.8 min on 16 vCPUs (AMD EPYC).", "VASP, r²SCAN single point with band energies (10 atoms, 72 k-points, bands at 260 k-points): 3.1 min on 16 vCPUs (AMD EPYC).", "VASP, r²SCAN+SOC single point with band energies, 2 runs (10 atoms, 72 k-points): 18 min (bands at 146 k-points) and 30 min (bands at 224 k-points) on 16 vCPUs (AMD EPYC).", "BoltzTraP2, band interpolation and Boltzmann transport (10 atoms, 8 bands, 334 irreducible k-points): 4 s on 4 vCPUs (Intel Xeon).", "BoltzTraP2, band interpolation and search for valleys (10 atoms, 8 bands, 334 irreducible k-points): 2 s on 4 vCPUs (Intel Xeon).", "Together these used 14 vCPU-hours."]}}